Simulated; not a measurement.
{"formula": "ZrIr4Zn2Sn", "space_group": "P4/mmm", "property": "orbital make-up of the electronic states", "method": {"name": "r²SCAN, with Löwdin's projections of the states", "program": "our DFT code", "known_error": "In our tests on 61 crystals, our DFT code and VASP agreed within 0.05 eV on a centre and 1 point on a share nine times in ten, but another choice of orbitals often changes a share by 10 to 60% of itself, and typically moves a centre by 0.1 eV, or by 0.3 for an early metal's d and 0.7 for a metal's p."}, "notes": ["Our DFT code projects the states on free atoms' orbitals, made orthogonal by Löwdin's method, and our own script averages over energy, so counts and shares are approximate.", "A shell's centre is the mean energy of the middle 80% of its filled states, over all its element's atoms, and its marks are the means around their 10% and 90% points. Its count includes its share of the bonds, so a formally empty shell has one too.", "In our tests against measurement (in arXiv:1505.05245 and arXiv:2007.11150), r²SCAN put the d states of Zn and Cd 1.6 to 3.2 eV too high.", "Energies are from the Fermi level, and states are counted down to −12 eV, or −17 for Zr 4d, Zn 3d, Sn 5s and Sn 5p. A shell may have gaps between its marks, so its centre is a mean and needn't be a level. Weight in a distant band can pull a mark far out, and the centre too.", "Densities of states are of both spins, and are converged to about 5%, except beside narrow peaks and in dips. Those at the Fermi level are averaged over about 0.1 eV, so beside a steep edge they take in its tail.", "The rest of the states lies in shells that aren't named, such as most elements' outer s, or in no orbital, as between the atoms. Most metals' empty p shells aren't projected on, so their neighbours' counts and shares take in part of that weight.", "These states are calculated without spin–orbit coupling, which would split Ir 5d and Sn 5p."], "values": {"filled_shells": {"Zr 4d": {"electrons_per_atom": 3.1, "centre_eV": -3.45, "lower_mark_eV": -6.1, "upper_mark_eV": -1.4}, "Ir 5d": {"electrons_per_atom": 8.3, "centre_eV": -2.92, "lower_mark_eV": -5.4, "upper_mark_eV": -1.2}, "Zn 3d": {"electrons_per_atom": 10.0, "centre_eV": -7.46, "lower_mark_eV": -7.7, "upper_mark_eV": -6.6}, "Sn 5s": {"electrons_per_atom": 1.3, "centre_eV": -9.26, "lower_mark_eV": -11.0, "upper_mark_eV": -4.6}, "Sn 5p": {"electrons_per_atom": 2.9, "centre_eV": -5.06, "lower_mark_eV": -8.0, "upper_mark_eV": -1.7}}, "states_at_the_fermi_level_per_eV_per_atom": 0.25, "mean_states_per_eV_per_atom_in_ranges_from_the_fermi_level": {"−1.5 to 0 eV": 0.6, "−0.3 to 0 eV": 0.18, "0 to 0.3 eV": 0.26, "0 to 1.5 eV": 0.35}, "shares_at_the_fermi_level_percent": {"Ir 5d": 51, "Zr 4d": 7, "Sn 5p": 5, "Sn 5s": 2, "Zn 3d": 1, "the rest": 35}, "states_at_the_fermi_level_per_eV_per_atom_of_its_element": {"Zr 4d": 0.13, "Ir 5d": 0.25, "Zn 3d": 0.009, "Sn 5s": 0.038, "Sn 5p": 0.091}}, "structure": {"cell": {"a": 4.241, "c": 6.864}, "sites": [["Zr", "1a", 0, 0, 0], ["Ir", "4i", 0, 0.5, 0.2558], ["Zn", "1b", 0, 0, 0.5], ["Zn", "1c", 0.5, 0.5, 0], ["Sn", "1d", 0.5, 0.5, 0.5]], "relaxed_in": "r²SCAN", "starting_structure": "a calculated one from the Open Quantum Materials Database"}, "ground_state": {"method": "r²SCAN", "program": "our DFT code", "energy_above_hull_meV_per_atom": 61, "magnetic_order": "none"}, "notes_on_the_results": {"notes": ["Within 1.5 eV of the Fermi level the density of states, per eV and atom and averaged over about 0.1 eV, is highest (1.39) at −1.45 eV. Within 1.5 eV of the Fermi level it is lowest (0.14) at −0.25 eV."]}, "run_times": {"this_property": ["Our DFT code, r²SCAN single point with density of states (8 atoms, 405 k-points, 2,560-point k-mesh for the density of states): 16 s on 16 vCPUs (Intel Xeon)."]}}